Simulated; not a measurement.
{"material": "amorphous SiO₂/largely crystalline HfO₂ with an oxide layer of 50% Ce and 50% Zr", "family": "dipole layers between amorphous silica and largely crystalline hafnia", "design": {"dopant": "Ce", "codopant": "Zr", "share": 50}, "added_cations_1e14_per_cm2": {"Ce": 3.63, "Zr": 3.63}, "method": "Learned potentials made this structure. NEP89 quenched the two films, and PET-MAD relaxed them, and then, with every mass set to 25 u, melted the middle of the stack at 5000 K, held it at 3200 K for 4.5 ps, cooled it to 1400 K in 9 ps and then to 100 K, and relaxed it. r²SCAN at 500 eV (PAW, Γ point, dipole correction) then relaxed it for up to 12 steps, towards 0.12 eV/Å. Atoms tagged 0 stayed where the potentials put them, and those tagged 2 moved as one body. The undoped stacks' and crystalline oxides' values were calculated beforehand in the DFT code, with the same PAW files. A threshold shift is the vacuum step of a blank, which is the same stack with a layer of HfO₂, less this stack's.", "check_against_measurements": "This method missed its check: for six elements, differences between mean shifts were 0.32 V off, where 0.25 was allowed and predicting no change gives 0.44. That supports a large change's direction, and not its size. The other quantities are unchecked. No measured shift was compared for Ce. No measured shift was compared for Zr.", "limits": "There is no silicon channel, gate metal or fixed charge, and the layer was put at the interface by hand. The potentials have no explicit long-range electrostatics. PET-MAD's energies favour large dipoles more than r²SCAN's do, so it probably exaggerates differences between layers. The slab's free faces can set its gap. The melt's height is fixed by an assumed volume for each oxide, which the added thickness mostly repeats.", "note": "This is one small glass. Its step scatters from glass to glass by 0.6 to 1.2 V, depending on the layer, so only the mean of many is a prediction. A state's shares are as the DFT code divides it among the atoms, and another division would give other shares.", "zero_of_the_shifts": "The blank only adds HfO₂ to HfO₂, which should shift nothing, yet its vacuum step lies 0.26 ± 0.05 V from that of the stack with no layer, for an unknown cause. So the zero of these shifts is unsure by about that much, and those from the blank were mostly more negative than the measured ones.", "threshold_shift_of_all_cells_V": {"mean": -0.404, "standard_error": 0.06, "cells": 124, "mean_from_the_stack_with_no_layer": -0.144}, "r2SCAN": {"vacuum_step_hafnia_less_silica_eV": 0.138, "slab_gap_eV": 0.324, "highest_filled_state_shares": {"O": 0.95, "Si": 0.0, "Hf": 0.04, "Ce": 0.0, "Zr": 0.0}, "lowest_empty_state_shares": {"O": 0.04, "Si": 0.0, "Hf": 0.0, "Ce": 0.96, "Zr": 0.0}, "threshold_shift_V": -2.043, "largest_force_left_eV_per_angstrom": 0.357, "dopants": {"Ce": {"effective_coordination_number": 4.52, "oxygen_bond_angstrom": 2.216, "share_of_its_oxygens_on_Si": 0.28, "share_of_its_oxygens_on_Hf": 0.72}, "Zr": {"effective_coordination_number": 4.93, "oxygen_bond_angstrom": 2.043, "share_of_its_oxygens_on_Si": 0.53, "share_of_its_oxygens_on_Hf": 0.37}}, "Si_O_Si_bridges": 39, "oxygens_on_one_Si": 18, "O_O_bonds": 0}, "structure_from_the_learned_potentials": {"cell_angstrom": [10.5, 10.5, 29.0], "elements": "O O O O O Si O Si O O O O Si O Si O Si O Si O O O O Si O Si Si Si O Si O O O Si O Si Si O Si Si O O Si O O Si O Si O O O O O O O Si Si O O O O Si O O O O O O Si O O Si O Hf O O O O Hf Hf O O Hf O O Hf O O Hf O Hf O O O O O Hf O Hf O O O O O O O Hf O O O Hf Hf Hf O O Hf O Hf Hf O O O Hf Hf Hf O O O O O O Hf Hf Hf O O Hf O O O O O O Hf O O O Ce Zr Ce O O Zr O O O O O Ce Zr Zr O Ce O O O O O", "tags": "000101110101011001100000000101101110000000101101110011000101111110111101122221211211221121212222121122221221211221121212221111222112111211111212111111111111111111111111", "positions_angstrom": [[1.98, 3.914, 7.796], [7.871, 2.614, 7.914], [5.545, 5.747, 6.418], [2.694, 6.697, 14.803], [4.013, 0.08, 5.838], [1.135, 1.553, 11.649], [3.594, 5.742, 9.706], [10.429, 4.585, 14.354], [9.98, 6.447, 5.036], [5.685, 0.479, 17.009], [4.756, 4.007, 8.186], [7.435, 0.206, 12.023], [0.583, 4.335, 8.526], [7.23, 9.796, 9.422], [4.08, 8.955, 11.356], [0.914, 9.46, 8.776], [7.845, 2.907, 6.299], [10.448, 2.642, 11.587], [2.08, 10.437, 9.331], [8.814, 4.104, 5.778], [8.344, 1.584, 5.464], [6.611, 7.559, 8.095], [1.002, 4.284, 5.382], [5.262, 9.753, 6.454], [1.362, 9.98, 6.262], [8.335, 0.04, 5.986], [10.143, 5.045, 5.877], [5.854, 1.537, 15.83], [5.351, 8.254, 5.831], [6.402, 4.935, 12.031], [7.682, 3.216, 17.752], [2.798, 0.661, 8.09], [7.246, 7.045, 15.62], [8.133, 0.001, 10.556], [0.988, 6.575, 17.362], [9.176, 7.733, 5.675], [5.084, 4.227, 6.616], [10.095, 8.07, 6.972], [2.203, 3.553, 6.208], [0.196, 9.522, 7.327], [6.27, 3.27, 6.048], [4.989, 9.603, 8.041], [3.34, 3.433, 12.348], [9.394, 0.018, 7.241], [8.356, 1.566, 10.162], [4.649, 4.499, 9.753], [2.123, 1.965, 5.903], [4.88, 9.837, 14.029], [9.542, 9.785, 10.624], [4.081, 3.392, 10.863], [6.756, 10.362, 6.325], [8.835, 9.25, 5.057], [4.325, 10.072, 12.504], [5.298, 8.452, 10.411], [10.26, 2.956, 8.698], [2.582, 0.539, 6.49], [6.294, 7.138, 6.548], [2.95, 9.532, 10.345], [7.734, 7.048, 5.867], [5.626, 0.753, 14.358], [8.74, 4.095, 10.315], [10.107, 4.182, 11.219], [0.793, 7.374, 11.2], [2.283, 4.677, 12.293], [1.462, 1.165, 10.143], [10.331, 5.324, 7.479], [4.013, 3.379, 13.8], [0.699, 4.862, 10.105], [8.744, 2.802, 9.25], [7.459, 5.97, 12.68], [3.7, 4.014, 5.8], [6.039, 8.808, 9.012], [4.916, 5.459, 15.651], [1.724, 7.334, 22.436], [5.221, 0.651, 23.964], [10.473, 0.964, 22.137], [5.22, 3.458, 23.902], [1.488, 7.435, 19.859], [8.724, 2.084, 22.431], [0.016, 3.327, 19.826], [8.824, 8.491, 12.922], [1.721, 0.651, 23.959], [9.967, 6.516, 19.168], [5.381, 2.427, 20.02], [5.225, 8.711, 23.91], [5.224, 7.335, 22.44], [4.967, 5.444, 12.628], [0.734, 0.026, 19.589], [3.474, 10.0, 23.535], [8.725, 0.219, 17.188], [10.475, 10.002, 23.533], [1.339, 4.034, 14.84], [3.473, 0.965, 22.144], [8.724, 5.898, 23.961], [5.218, 5.897, 23.963], [6.977, 8.743, 21.958], [8.454, 7.01, 14.068], [10.473, 6.217, 22.141], [9.339, 0.342, 19.114], [5.211, 7.487, 20.378], [1.722, 5.898, 23.957], [3.473, 6.218, 22.141], [1.72, 3.458, 23.896], [6.972, 6.219, 22.148], [0.959, 5.022, 19.421], [3.466, 3.488, 21.946], [10.47, 4.747, 23.526], [0.61, 0.377, 12.574], [10.473, 8.738, 21.955], [6.207, 5.091, 18.835], [2.505, 6.043, 18.512], [3.469, 4.748, 23.528], [5.222, 2.083, 22.434], [3.132, 4.267, 17.761], [8.958, 4.699, 19.755], [6.974, 10.001, 23.54], [10.274, 2.233, 18.122], [1.722, 2.083, 22.428], [6.889, 8.247, 19.897], [1.726, 8.709, 23.905], [8.722, 3.459, 23.9], [10.468, 3.489, 21.943], [1.058, 7.628, 15.53], [4.525, 6.674, 14.123], [8.373, 8.504, 17.028], [10.046, 1.327, 14.913], [6.971, 3.492, 21.948], [6.973, 0.969, 22.15], [8.725, 8.71, 23.913], [8.594, 7.305, 20.368], [8.553, 6.553, 17.727], [6.971, 4.748, 23.532], [7.17, 3.569, 19.713], [1.587, 9.1, 18.649], [8.767, 2.096, 20.252], [8.728, 0.652, 23.961], [9.103, 2.18, 16.486], [1.841, 2.41, 20.197], [3.522, 7.652, 12.152], [1.173, 8.89, 13.943], [7.68, 10.038, 19.702], [3.482, 8.741, 21.954], [3.833, 9.671, 15.285], [8.724, 7.337, 22.441], [10.275, 6.193, 14.632], [2.552, 1.86, 16.055], [5.074, 2.863, 16.283], [6.789, 5.177, 16.873], [3.272, 3.74, 15.648], [3.556, 2.156, 18.979], [1.398, 9.372, 16.608], [10.027, 4.777, 12.703], [0.028, 8.922, 12.14], [9.52, 8.341, 15.495], [9.174, 3.894, 15.134], [3.364, 7.75, 17.86], [3.366, 10.353, 18.535], [6.36, 8.458, 17.839], [7.973, 1.822, 13.232], [4.552, 9.322, 17.288], [2.378, 6.262, 11.183], [6.881, 3.434, 12.524], [1.519, 0.43, 14.912], [2.441, 2.062, 12.421], [6.101, 4.912, 10.396], [9.896, 8.642, 18.418], [5.608, 8.392, 14.016], [7.367, 1.966, 15.406]]}, "structure_after_r2SCAN": {"cell_angstrom": [10.5, 10.5, 29.0], "elements": "O O O O O Si O Si O O O O Si O Si O Si O Si O O O O Si O Si Si Si O Si O O O Si O Si Si O Si Si O O Si O O Si O Si O O O O O O O Si Si O O O O Si O O O O O O Si O O Si O Hf O O O O Hf Hf O O Hf O O Hf O O Hf O Hf O O O O O Hf O Hf O O O O O O O Hf O O O Hf Hf Hf O O Hf O Hf Hf O O O Hf Hf Hf O O O O O O Hf Hf Hf O O Hf O O O O O O Hf O O O Ce Zr Ce O O Zr O O O O O Ce Zr Zr O Ce O O O O O", "tags": "000101110101011001100000000101101110000000101101110011000101111110111101122221211211221121212222121122221221211221121212221111222112111211111212111111111111111111111111", "positions_angstrom": [[1.98, 3.914, 7.796], [7.871, 2.614, 7.914], [5.545, 5.747, 6.418], [2.646, 6.939, 14.747], [4.013, 0.08, 5.838], [1.17, 1.569, 11.65], [3.555, 5.784, 9.667], [10.303, 4.636, 14.336], [9.98, 6.447, 5.036], [5.618, 0.29, 16.64], [4.756, 4.007, 8.186], [7.411, 0.262, 12.013], [0.583, 4.335, 8.526], [7.219, 9.836, 9.392], [4.095, 8.872, 11.281], [0.914, 9.46, 8.776], [7.845, 2.907, 6.299], [10.478, 2.635, 11.44], [2.12, 10.385, 9.319], [8.814, 4.104, 5.778], [8.344, 1.584, 5.464], [6.611, 7.559, 8.095], [1.002, 4.284, 5.382], [5.262, 9.753, 6.454], [1.362, 9.98, 6.262], [8.335, 0.04, 5.986], [10.143, 5.045, 5.877], [5.672, 1.554, 15.638], [5.351, 8.254, 5.831], [6.461, 5.046, 11.9], [7.364, 3.155, 17.51], [2.798, 0.661, 8.09], [6.622, 6.52, 14.866], [8.082, 0.068, 10.531], [0.81, 6.654, 17.287], [9.176, 7.733, 5.675], [5.084, 4.227, 6.616], [10.095, 8.07, 6.972], [2.203, 3.553, 6.208], [0.196, 9.522, 7.327], [6.27, 3.27, 6.048], [4.989, 9.603, 8.041], [3.292, 3.532, 12.367], [9.394, 0.018, 7.241], [8.238, 1.663, 10.201], [4.606, 4.541, 9.731], [2.123, 1.965, 5.903], [4.551, 10.035, 13.946], [9.548, 9.974, 10.56], [4.042, 3.476, 10.887], [6.756, 10.362, 6.325], [8.835, 9.25, 5.057], [4.288, 10.051, 12.354], [5.36, 8.393, 10.398], [10.26, 2.956, 8.698], [2.582, 0.539, 6.49], [6.294, 7.138, 6.548], [2.974, 9.352, 10.215], [7.734, 7.048, 5.867], [5.258, 0.977, 14.142], [8.738, 4.134, 10.279], [10.108, 4.189, 11.175], [0.722, 7.412, 11.215], [2.233, 4.774, 12.274], [1.613, 1.104, 10.201], [10.331, 5.324, 7.479], [3.931, 3.566, 13.826], [0.692, 4.896, 10.082], [8.732, 2.837, 9.245], [7.654, 6.03, 12.285], [3.7, 4.014, 5.8], [6.054, 8.81, 8.999], [4.518, 5.47, 15.81], [1.297, 7.294, 22.106], [4.794, 0.611, 23.633], [10.046, 0.924, 21.807], [4.793, 3.418, 23.571], [1.273, 7.424, 19.779], [8.297, 2.044, 22.101], [-0.354, 3.441, 19.57], [8.672, 8.458, 12.695], [1.294, 0.611, 23.628], [9.653, 6.525, 18.867], [4.99, 2.351, 19.678], [4.798, 8.671, 23.58], [4.797, 7.295, 22.11], [5.103, 5.569, 12.626], [0.65, 0.098, 19.316], [3.047, 9.96, 23.205], [8.707, 0.306, 16.986], [10.048, 9.962, 23.203], [1.208, 4.106, 14.848], [3.046, 0.925, 21.813], [8.297, 5.859, 23.631], [4.792, 5.857, 23.633], [6.55, 8.703, 21.628], [8.313, 7.035, 13.928], [10.046, 6.177, 21.811], [9.22, 0.364, 18.97], [4.738, 7.359, 19.994], [1.295, 5.858, 23.626], [3.046, 6.178, 21.811], [1.293, 3.418, 23.566], [6.546, 6.179, 21.818], [0.661, 5.069, 19.195], [3.04, 3.448, 21.616], [10.044, 4.707, 23.196], [0.595, 0.426, 12.58], [10.046, 8.698, 21.625], [5.881, 5.05, 18.635], [2.363, 6.08, 18.564], [3.042, 4.708, 23.197], [4.795, 2.043, 22.104], [2.885, 4.26, 17.781], [8.589, 4.702, 19.361], [6.548, 9.961, 23.209], [10.057, 2.263, 17.931], [1.295, 2.043, 22.097], [6.457, 8.129, 19.6], [1.299, 8.669, 23.575], [8.295, 3.42, 23.57], [10.041, 3.449, 21.612], [0.955, 7.605, 15.444], [4.598, 6.68, 14.194], [8.111, 8.765, 17.052], [9.769, 1.528, 14.643], [6.544, 3.452, 21.618], [6.546, 0.929, 21.82], [8.298, 8.67, 23.583], [8.173, 7.237, 20.028], [8.254, 6.639, 17.388], [6.544, 4.709, 23.202], [6.742, 3.47, 19.46], [1.432, 9.045, 18.502], [8.38, 2.045, 19.943], [8.301, 0.612, 23.63], [8.845, 2.291, 16.356], [1.437, 2.448, 19.935], [3.547, 7.619, 12.139], [0.824, 8.95, 13.947], [7.532, 9.782, 19.068], [3.055, 8.702, 21.623], [3.326, 10.032, 15.032], [8.297, 7.297, 22.111], [10.168, 6.268, 14.496], [2.312, 1.939, 16.245], [4.899, 2.821, 16.256], [6.551, 5.192, 16.698], [3.11, 3.78, 15.691], [3.066, 2.055, 18.705], [1.131, 9.396, 16.49], [9.946, 4.631, 12.701], [-0.086, 8.981, 12.078], [8.988, 8.356, 15.384], [9.017, 4.03, 15.135], [3.102, 7.74, 17.646], [3.228, 10.288, 18.238], [6.047, 8.245, 17.483], [8.032, 1.959, 13.083], [4.305, 9.241, 16.889], [2.322, 6.327, 11.134], [6.879, 3.539, 12.459], [1.211, 0.479, 14.958], [2.416, 2.151, 12.465], [6.075, 4.948, 10.302], [9.766, 8.647, 18.282], [5.245, 8.648, 14.449], [7.184, 1.966, 15.168]]}, "run_times": ["melt and quench of 2 cells with the learned potential PET-MAD, 64 runs (168 atoms): 3,961 to 6,236 s each on 4 vCPUs (AMD EPYC, Intel Xeon).", "r²SCAN relaxation, 126 runs (168 atoms): 419 to 7,261 s each on 16 vCPUs (AMD EPYC, Intel Xeon).", "HSE06 single point, 4 runs (168 atoms): 572 to 2,660 s each on 16 vCPUs (AMD EPYC, Intel Xeon).", "r²SCAN relaxation, with no result as it passed its time limit: 21,604 s on 16 vCPUs (AMD EPYC)."]}